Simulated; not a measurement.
{"formula": "PbTiO3", "space_group": "P4mm", "property": "a dopant's or impurity's charge states, levels and formation energy", "of": {"defect": "Ge on Ti's site"}, "series": ["Guests on Ti's site in PbTiO3 (P4mm)", "Ge on Ti's site in different crystals"], "results": {"r²SCAN": {"method": {"name": "r²SCAN supercell at one k-point, searched from several starting structures in PBEsol, corrected for its size, and set against HSE06's band edges, with the energies of the states that are stable or nearly so from a larger supercell of 115 atoms", "program": "VASP 6.6.1 for the supercells and the alignment of the band edges, and our DFT code for the host's permittivities, gap in HSE06 and competing phases, with our own scripts for the search, the relaxations and the size correction", "known_error": "As it's run here, against 16 measured levels of s and p elements on a site (12 in Si or Ge), this method was 0.09 eV off on average, or 7% of the gap (34% at worst), where guessing mid-gap is 31% off. That passed our mark. It gave no value for 2 more. The tests of the method as it's run here weren't blind: the calculation, and our rules for which values count, were refined after results on those cases had been seen, though nothing was fitted to them. Formation energies were checked only for 8 interstitial 3d metals in Si, and were 0.43 eV (16%) from measured ones on average, and mostly too low.", "formation_energies": "They are VASP's, all raised by 0.09 eV, which is our DFT code's difference from it on single points at a charge of 0, each with its own elements. That is because VASP's PAW files here are lighter."}, "values": {"host_band_gap_in_HSE06_eV": 3.06, "stable_charges": [0], "further_charges_may_be_stable": true, "transition_levels": [], "formation_energy_with_fermi_level_at_valence_band_top_eV": {"0": 0.52}, "formation_energy_with_fermi_level_in_mid_gap_eV": 0.52, "growth_for_these_energies": {"favours_the_defect": "most", "chemical_potentials_from_elements_at_0_K_eV": {"Ge": -0.16, "Ti": -4.66}, "in_equilibrium_with": ["solid PbGeO₃ from the Materials Project"]}}, "bader_charges": {"method": "Bader's partition of r²SCAN's density in our DFT code, on VASP's structures and spins, in units of e. They are usually much smaller than formal charges.", "by_the_cell's_charge": {"+2": {"guest": 2.49, "atom_that_it_replaces": 2.28, "nearest_neighbours": [{"element": "O", "count": 5, "mean_charge": -1.26, "in_the_perfect_crystal": -1.25}]}, "0": {"guest": 2.48, "atom_that_it_replaces": 2.28, "nearest_neighbours": [{"element": "O", "count": 5, "mean_charge": -1.3, "in_the_perfect_crystal": -1.25}]}, "−2": {"guest": 1.44, "atom_that_it_replaces": 2.28, "nearest_neighbours": [{"element": "O", "count": 5, "mean_charge": -1.26, "in_the_perfect_crystal": -1.25}]}}}, "second_code": {"method": "Our DFT code repeated the stable states in r²SCAN as single points on VASP's structures and spins, with its own PAW files and its own energies of the elements. It then searched each for a lower electronic state, with the spin free and the atoms held. The structures, the band edges, any change in a larger supercell and any hydrogen-like estimate are taken from the first calculation, so those aren't checked.", "formation_energy_from_the_elements_in_mid_gap": {"VASP_eV": 4.94, "dft_eV": 5.03, "difference_as_percent": 1.8}, "search_by_charge": {"+2": "It found no state more than 0.05 eV lower.", "0": "It found no state more than 0.05 eV lower.", "−2": "It found no state more than 0.05 eV lower."}}}, "HSE06": {"method": {"name": "HSE06 supercell at one k-point, with the atoms relaxed from where r²SCAN left them after a search in PBEsol, and corrected for its size, with r²SCAN's changes of energy in a larger supercell of 115 atoms", "program": "Our DFT code, after the semilocal runs in VASP 6.6.1, with our own scripts for the search, the relaxations and the size correction", "known_error": "As it's run here, against 18 measured levels of s and p elements on a site (13 in Si or Ge), this method was 0.08 eV off on average, or 9% of the gap (36% at worst), and mostly too high, where guessing mid-gap is 32% off. That passed our mark. The tests of the method as it's run here weren't blind: the calculation, and our rules for which values count, were refined after results on those cases had been seen, though nothing was fitted to them."}, "values": {"host_band_gap_eV": 3.12, "stable_charges": null, "transition_levels": [{"charges": "0/-2", "above_valence_band_eV": null, "below_conduction_band_eV": null}]}}, "DD-RSH-CAM": {"method": {"name": "DD-RSH-CAM supercell at one k-point, with the atoms relaxed from where r²SCAN left them after a search in PBEsol, and corrected for its size, with r²SCAN's changes of energy in a larger supercell of 115 atoms", "program": "Our DFT code, after the semilocal runs in VASP 6.6.1, with our own scripts for the search, the relaxations and the size correction", "known_error": "As it's run here, against 16 measured levels of s and p elements on a site (13 in Si or Ge), this method was 0.10 eV off on average, or 10% of the gap (42% at worst), and mostly too high, where guessing mid-gap is 31% off. That passed our mark. It gave no value for 2 more. The tests of the method as it's run here weren't blind: the calculation, and our rules for which values count, were refined after results on those cases had been seen, though nothing was fitted to them."}, "values": {"host_band_gap_eV": 3.86, "stable_charges": null, "transition_levels": [{"charges": "+2/0", "above_valence_band_eV": null, "below_conduction_band_eV": null}, {"charges": "0/-2", "above_valence_band_eV": null, "below_conduction_band_eV": null}]}}}, "agreement": "This defect has settled charges or levels only in r²SCAN, so no other functional confirms them.", "formation_energy_from_the_elements_in_mid_gap": {"about": "The guest comes from its element at 0 K, and any atom that it replaces returns to its own, so no compound limits their chemical potentials. The Fermi level is in the middle of HSE06's gap, and each method has its own lowest charge there. The elements have r²SCAN's structures and magnetic orders in each method, but for weak moments and moves worth under 0.05 eV, and any change that r²SCAN found in a larger supercell is added in each. Unless it's noted otherwise, the r²SCAN and rev-vdW-DF2 values are VASP's, shifted by our DFT code's difference from it on single points in r²SCAN. The HSE06 value comes from the same code and supercells as its levels, with no dispersion forces. The rev-vdW-DF2 value comes from single points in VASP on r²SCAN's structures and spins, at each charge within 0.5 eV of the lowest in r²SCAN. HSE06's and rev-vdW-DF2's formation energies haven't been checked against measurements. HSE06's value rests on elemental Ti, and a hybrid is poorly suited to a metal with partly filled d bands.", "r²SCAN": {"program": "VASP, shifted towards our DFT code", "charge": 0, "energy_eV": 5.03}, "HSE06": {"program": "our DFT code", "charge": 0, "energy_eV": 5.07, "by_charge_with_fermi_level_at_valence_band_top_eV": {"0": 5.07}}, "rev-vdW-DF2": {"program": "VASP, shifted towards our DFT code", "charge": 0, "energy_eV": 4.83}, "agreement": {"on_the_sign": "they agree", "spread_eV": 0.24, "spread_as_percent_of_the_mean_size": 5}}, "explaining_quantities": {"about": "These are for the first supercell, and the charges that came out stable, except those whose energy is only an estimate. Each functional relaxes from the last one's structure, and stops once it's predicted to gain under 8 meV more (16 in r²SCAN, after its first step), so distances may be a few hundredths of an Å off its own minimum, or still the last one's. One k-point can split bonds that should be equal, by as much as 6% for a soft centre in a narrow gap, and so a splitting of that size doesn't show a real distortion. A guest's move off its site may be false too. Orbitals are Kohn–Sham ones at the supercell's one k-point, which misses the band edges, and count from that functional's own valence-band top with no correction for the cell's charge, so they aren't transition levels. The nearest atoms needn't all be bonded.", "host_band_edges_on_r²SCAN's_structure_with_the_mean_potentials_aligned": {"r²SCAN": {"valence_band_top_eV": 0.0, "conduction_band_bottom_eV": 2.14}, "HSE06": {"valence_band_top_eV": -0.37, "conduction_band_bottom_eV": 2.69}}, "host_static_permittivity_in_r²SCAN_principal_values": [16.8, 52.2, 52.2], "r²SCAN": {"moments_and_shares": "within VASP's atomic spheres", "nearest_atoms_of_the_replaced_atom_Å": {"O": [1.76, 1.97, 1.97, 1.97, 1.97]}, "by_charge": {"+2": {"is_settled": false, "nearest_atoms_Å": {"O": [1.8, 1.88, 1.89, 1.9, 1.93]}, "guest_off_its_site_Å": 0.1, "largest_move_of_a_host_atom_Å": 0.51, "the_cell's_moment_μB": 0, "highest_filled_orbital": {"eV": -0.61, "percent_on_the_guest": 0}, "lowest_empty_orbital": {"eV": 0.46, "percent_on_the_guest": 0}}, "0": {"nearest_atoms_Å": {"O": [1.77, 1.91, 1.91, 1.91, 1.91]}, "guest_off_its_site_Å": 0.03, "largest_move_of_a_host_atom_Å": 0.08, "the_cell's_moment_μB": 0, "highest_filled_orbital": {"eV": -0.51, "percent_on_the_guest": 0}, "lowest_empty_orbital": {"eV": 2.16, "percent_on_the_guest": 0}}, "-2": {"is_settled": false, "nearest_atoms_Å": {"O": [1.94, 2.18, 2.19, 2.2, 2.2]}, "guest_off_its_site_Å": 0.17, "largest_move_of_a_host_atom_Å": 0.35, "the_cell's_moment_μB": 0, "highest_filled_orbital": {"eV": 1.49, "percent_on_the_guest": 31}, "lowest_empty_orbital": {"eV": 2.3, "percent_on_the_guest": 0}}}}, "HSE06": {"moments_and_shares": "Hirshfeld's and Voronoi's, in our DFT code", "nearest_atoms_of_the_replaced_atom_Å": {"O": [1.72, 1.98, 1.98, 1.98, 1.98]}, "by_charge": {"0": {"is_settled": false, "nearest_atoms_Å": {"O": [1.75, 1.91, 1.91, 1.91, 1.91]}, "guest_off_its_site_Å": 0.03, "largest_move_of_a_host_atom_Å": 0.08, "the_cell's_moment_μB": 0, "highest_filled_orbital": {"eV": -0.52, "percent_on_the_guest": 0}, "lowest_empty_orbital": {"eV": 3.18, "percent_on_the_guest": 0}}, "-2": {"is_settled": false, "nearest_atoms_Å": {"O": [1.88, 2.22, 2.23, 2.26, 2.26]}, "guest_off_its_site_Å": 0.19, "largest_move_of_a_host_atom_Å": 0.35, "the_cell's_moment_μB": 0, "highest_filled_orbital": {"eV": 1.3, "percent_on_the_guest": 33}, "lowest_empty_orbital": {"eV": 3.32, "percent_on_the_guest": 0}}}}, "DD-RSH-CAM": {"moments_and_shares": "Hirshfeld's and Voronoi's, in our DFT code", "nearest_atoms_of_the_replaced_atom_Å": {"O": [1.71, 1.98, 1.98, 1.98, 1.98]}, "by_charge": {"+2": {"is_settled": false, "nearest_atoms_Å": {"O": [1.76, 1.87, 1.89, 1.9, 1.95]}, "guest_off_its_site_Å": 0.12, "largest_move_of_a_host_atom_Å": 0.55, "the_cell's_moment_μB": 0, "highest_filled_orbital": {"eV": -0.65, "percent_on_the_guest": 0}, "lowest_empty_orbital": {"eV": 1.8, "percent_on_the_guest": 1}}, "0": {"is_settled": false, "nearest_atoms_Å": {"O": [1.73, 1.91, 1.91, 1.91, 1.91]}, "guest_off_its_site_Å": 0.04, "largest_move_of_a_host_atom_Å": 0.08, "the_cell's_moment_μB": 0, "highest_filled_orbital": {"eV": -0.5, "percent_on_the_guest": 0}, "lowest_empty_orbital": {"eV": 3.92, "percent_on_the_guest": 0}}, "-2": {"is_settled": false, "nearest_atoms_Å": {"O": [1.82, 2.24, 2.25, 2.29, 2.3]}, "guest_off_its_site_Å": 0.22, "largest_move_of_a_host_atom_Å": 0.33, "the_cell's_moment_μB": 0, "highest_filled_orbital": {"eV": 1.29, "percent_on_the_guest": 36}, "lowest_empty_orbital": {"eV": 4.06, "percent_on_the_guest": 0}}}}}, "structure": {"host": {"relaxed_in": "r²SCAN", "relaxed_by": "our DFT code", "cell": {"a": 3.842, "c": 4.483}, "sites": [["Pb", "1a", 0, 0, 0], ["Ti", "1b", 0.5, 0.5, 0.4515], ["O", "1b", 0.5, 0.5, 0.8398], ["O", "2c", 0.5, 0, 0.3487]], "starting_structure": "a measured one from the Crystallography Open Database"}, "defect_in_r²SCAN": {"supercell_vectors_Å": [[7.685, -3.842, 4.483], [3.842, 7.685, -4.483], [-3.842, 7.685, 4.483]], "the_16_nearest_atoms_from_the_guest_by_charge_Å": {"+2, not settled": [["O", 0.25, -0.26, 1.77], ["O", -0.05, -1.78, -0.6], ["O", -0.02, 1.85, -0.38], ["O", 1.81, 0.04, -0.58], ["O", -1.91, 0.05, -0.31], ["O", -0.05, 0.13, -2.73], ["Pb", 1.81, 1.94, -2.04], ["Pb", -2.01, -1.87, -1.98], ["Pb", 1.85, -1.82, -2.2], ["Pb", -1.98, 1.95, -1.99], ["Pb", 1.81, 1.94, 2.49], ["Pb", -1.92, -1.88, 2.48], ["Ti", 0.0, -3.69, -0.06], ["Ti", 3.7, -0.01, 0.0], ["Pb", -1.99, 1.97, 2.48], ["Pb", 1.83, -1.87, 2.69]], "0": [["O", 0.0, 0.0, 1.77], ["O", 0.0, -1.85, -0.47], ["O", -1.84, 0.0, -0.48], ["O", 1.85, 0.0, -0.47], ["O", 0.0, 1.85, -0.47], ["O", 0.01, 0.0, -2.8], ["Pb", -1.9, -1.91, -2.07], ["Pb", 1.9, 1.91, -2.07], ["Pb", 1.9, -1.91, -2.07], ["Pb", -1.9, 1.9, -2.07], ["Pb", 1.89, 1.88, 2.41], ["Pb", -1.89, 1.89, 2.41], ["Pb", 1.89, -1.9, 2.42], ["Pb", -1.89, -1.9, 2.41], ["Ti", 3.82, 0.0, -0.03], ["Ti", -3.82, 0.0, -0.04]], "-2, not settled": [["O", 0.03, 0.0, 1.94], ["O", 2.08, 0.01, -0.64], ["O", -0.01, -2.08, -0.67], ["O", 0.0, 2.11, -0.65], ["O", -2.09, -0.01, -0.69], ["O", 0.03, 0.02, -2.97], ["Pb", 1.87, -1.87, -2.14], ["Pb", 1.88, 1.89, -2.14], ["Pb", -1.88, 1.89, -2.14], ["Pb", -1.9, -1.89, -2.18], ["Pb", 1.89, 1.88, 2.29], ["Pb", 1.89, -1.89, 2.28], ["Pb", -1.89, -1.9, 2.28], ["Pb", -1.89, 1.91, 2.27], ["Ti", 0.0, -3.88, -0.15], ["Ti", -3.89, 0.01, -0.16]]}}}, "notes": {"on all the methods": ["Charges from +2 to −2 were calculated, in a supercell of 60 atoms whose images lie 9.7 Å apart. There, at one mean-value k-point, away from Γ, VASP relaxed 47 defect structures with PBEsol, and then, with r²SCAN, the best at each charge that the defect held. A relaxation stops, often at its first step in the second functional, once it is predicted to gain under 4 meV more in the first or 8 meV in the second (16 after its first step), and that gain is counted. One that runs out of steps may have up to 50 meV left. The size correction (after Kumagai and Oba) uses a static permittivity of 17 to 52 by axis. Of the structures in PBEsol, 28 began from random distortions, at charges of +2, 0 and −2, and eleven of these came to no usable end. Where PBEsol left other forms near the best there, the lowest few were relaxed in r²SCAN too. That stage found no clearly lower state that is counted. Since the first supercell's size can decide between close structures, one more of them, at a charge of +2, was relaxed in r²SCAN in a larger one too. No clearly lower state came of that.", "An electron that might trap itself beside it wasn't sought.", "Only the nearest neighbours are listed, so longer bonds may be left out.", "Every value leaves out spin–orbit coupling, which in r²SCAN narrows the host's gap by 0.02 eV (1%).", "The host was relaxed with its symmetry kept. On a coarser k-mesh that both codes took, VASP's gap with the supercell's PAW files differs from our DFT code's in HSE06 by −0.065 eV (−2.1%), and in DD-RSH-CAM by −0.062 eV (−1.7%). The conduction-band bottom is set by our DFT code's gap, so depths below it from VASP's cells would change by as much against VASP's own.", "DD-RSH-CAM's share of exact exchange comes from the electronic permittivity in r²SCAN, and wasn't made self-consistent. Fitted to the screening in the random-phase approximation on r²SCAN's bands, its inverse range is 1.40 Å⁻¹.", "The search can still miss a lower structure. In 91 settled defects of a random sample, twelve further random starting structures at each charge that they held lowered the least energy at some Fermi level by over 0.1 eV in 11, in r²SCAN's first supercell. The median of those falls was 0.4 eV (17% of the gap), and the largest 1.9 eV. Counting unstable charges too, 27 of 424 states fell by over 0.1 eV. This record's values include no such further random structures.", "To scale any error here, 0.1 eV is 3.3% of this crystal's gap in HSE06. The tests and other runs of ours that the methods' notes cite mostly used earlier builds of the programs."], "on r²SCAN": ["Aligned by the mean electrostatic potential, HSE06's valence-band top lies 0.37 eV below r²SCAN's, and its conduction-band bottom 0.55 eV above r²SCAN's, whose gap is 2.14 eV with the supercell's settings. Unless it is said below, a deep level stays put while those edges move, so its depth changes by that edge's shift.", "With r²SCAN, VASP also relaxed the states that are stable or nearly so in a larger supercell, of 115 atoms whose images lie 12.2 Å apart, and corrected them likewise. That changed their energies by −0.16 eV at +2, −0.01 eV at 0 and +0.02 eV at −2. The results include those changes, while the structures are the first cell's. Any other charge takes the change of the nearest one that was repeated. Counting from the valence-band top, the first cell alone gave (0/−2) unsettled at 2.99 eV.", "At a charge of 0, it has 5 O at 1.77 to 1.91 Å, where Ti had 5 O at 1.74 to 1.98 Å. At a charge of +2, it has 5 O at 1.80 to 1.93 Å, where Ti had 5 O at 1.74 to 1.98 Å. At a charge of −2, it has 5 O at 1.94 to 2.20 Å, where Ti had 5 O at 1.74 to 1.98 Å.", "These further numbers aren't settled. With a calculated band mass of 1 free-electron masses, a hydrogen-like model would bind the electron at a charge of +1 by roughly 0.043 eV. With a calculated band mass of 0.55 free-electron masses, a hydrogen-like model would bind the hole at a charge of −1 by roughly 0.023 eV.", "At a charge of +2, but for the move of the valence-band top to HSE06's, holes are bound hardly more deeply than in the perfect crystal, if at all, and may lie on the host. So that charge isn't counted. At a charge of −2, but for the move of the conduction-band bottom to HSE06's, electrons are bound hardly more deeply than in the perfect crystal, if at all, and may lie on the host. So that charge isn't counted. Whether a charge more positive than 0 is stable isn't known, since that turns on an energy that this method can't give. Whether a charge more negative than 0 is stable isn't known, since that turns on an energy that this method can't give.", "These numbers aren't settled, and are only for information. With the Fermi level at the valence-band top, the formation energy came out at 0.46 eV at a charge of +2 and 6.54 eV at −2. Counted from the valence-band top, the runs put the level (+2/0) at 0.03 eV and the level (0/−2) at 3.01 eV.", "O₂ is taken as no richer than at 1000 K and 1 bar, and all else is at 0 K.", "In such a compound of Pb and Ti, HSE06's gap may be too wide as well as too narrow, and the levels' depths err with it. The edges' error also passes into the formation energies of charged states, and of those with a shallow or localised carrier.", "The chemical potentials rest on energies at 0 K in r²SCAN, by our DFT code, of the elements, the host and any competing phases, each relaxed within its symmetry and searched for lower magnetic states in small cells. Those phases were picked from lists of known and predicted crystals by earlier calculations and learned potentials' estimates, so one may have been missed. Unmeasured cells that seem to be only the host with a little of the guest weren't counted.", "The formation energy depends only on the difference between the two chemical potentials, and other pairs may give the same.", "Between the charges +2 and 0 this Ge's Bader charge changes by only 0.01 e, so the carriers that make that difference probably lie mostly on the host's atoms.", "This Ge has no valence electron left to give once the defect's charge is 0, so at +2 the further holes are on the host's atoms."], "on HSE06": ["Our DFT code then relaxed the perfect cell and three of the defect's structures in HSE06, on the same lattice. The perfect cell's atoms moved by up to 0.04 Å, which gained 0.22 eV, and the defect's structures were given the same moves beforehand. The valence-band top and the gap of 3.12 eV are HSE06's by our DFT code for the crystal's own cell, whose atoms were relaxed likewise, but on a k-mesh and with its symmetry kept. That widened the gap by 0.06 eV.", "The study in r²SCAN has these doubts. At a charge of +2, but for the move of the valence-band top to HSE06's, holes are bound hardly more deeply than in the perfect crystal, if at all, and may lie on the host. So that charge isn't counted. At a charge of −2, but for the move of the conduction-band bottom to HSE06's, electrons are bound hardly more deeply than in the perfect crystal, if at all, and may lie on the host. So that charge isn't counted. Whether a charge more positive than 0 is stable isn't known, since that turns on an energy that this method can't give. Whether a charge more negative than 0 is stable isn't known, since that turns on an energy that this method can't give. The hybrid started only from its structures, so a level beside a charge of +2 and −2 isn't settled here either.", "At each structure's end our DFT code searched for a lower electronic state, with the net spin free. The atoms were held in that search, so it can miss a state that is lower only once they have moved. For the states that count it found none more than 0.03 eV lower.", "With r²SCAN, VASP also relaxed the states that are stable or nearly so in a larger supercell, of 115 atoms whose images lie 12.2 Å apart, and corrected them likewise. That changed their energies by −0.16 eV at +2, −0.01 eV at 0 and +0.02 eV at −2. HSE06 wasn't run in that cell, and its energies at those charges are given the same changes. Any other charge takes the change of the nearest one that was repeated.", "As the Fermi level rises through the gap, the defect's charge seems to go from 0 to −2. (0/−2) isn't settled: at a charge of −1, its hole might trap itself in so polar a crystal, and no distortion that would trap it was calculated. Whatever that state's energy, the charges 0 and −2 cross 3.06 eV above the valence-band top and 0.06 eV below the conduction-band bottom. The charge of 0 may not be stable at all, since the state at a charge of −1 may lie lower. No positive state was found to be stable in the gap (though the crossing (+2/0) lies only 0.02 eV inside the valence band).", "Counting from the valence-band top, the study from r²SCAN's energies, in HSE06's gap of 3.06 eV on r²SCAN's structure, has (+2/0) unsettled at 0.03 eV; (0/−2) unsettled at 3.01 eV. Not all of that study's levels are settled.", "At a charge of 0, it has 5 O at 1.75 to 1.91 Å, where Ti had 5 O at 1.70 to 1.98 Å. At a charge of −2, it has 5 O at 1.88 to 2.26 Å, where Ti had 5 O at 1.70 to 1.98 Å.", "At a charge of +2 it can rearrange, but the best such structure that was found misses being stable by 0.05 eV where it comes nearest: it has 5 O at 1.78 to 1.95 Å, where Ti had 5 O at 1.70 to 1.98 Å.", "The defect's own relaxation in HSE06 gained 0.06 eV at +2, 0.01 eV at 0 and 0.07 eV at −2.", "In such a compound of Pb and Ti, HSE06's gap may be too wide as well as too narrow, and the levels' depths err with it."], "on DD-RSH-CAM": ["Our DFT code then relaxed the perfect cell and three of the defect's structures in DD-RSH-CAM, on the same lattice. The perfect cell's atoms moved by up to 0.05 Å, which gained 0.43 eV, and the defect's structures were given the same moves beforehand. The valence-band top and the gap of 3.86 eV are DD-RSH-CAM's by our DFT code for the crystal's own cell, whose atoms were relaxed likewise, but on a k-mesh and with its symmetry kept. That widened the gap by 0.10 eV. DD-RSH-CAM's share of exact exchange falls from 100% at short range to 17% at long range, which is the inverse of the crystal's electronic permittivity, and is half way between at 0.3 Å. Where a band edge is made of d levels whose shell isn't full, DD-RSH-CAM's gap can be far too wide: by 1 to 3 eV in the monoxides from MnO to NiO (Liu et al., 2020, J. Phys.: Condens. Matter 32, 015502). In our tests it is 0.7 eV too wide in TiO₂, whose shell is empty, and in LiCoO₂, whose cobalt has no moment, it is 6.5 eV where HSE06 gives 4.2.", "The study in r²SCAN has these doubts. At a charge of +2, but for the move of the valence-band top to HSE06's, holes are bound hardly more deeply than in the perfect crystal, if at all, and may lie on the host. So that charge isn't counted. At a charge of −2, but for the move of the conduction-band bottom to HSE06's, electrons are bound hardly more deeply than in the perfect crystal, if at all, and may lie on the host. So that charge isn't counted. Whether a charge more positive than 0 is stable isn't known, since that turns on an energy that this method can't give. Whether a charge more negative than 0 is stable isn't known, since that turns on an energy that this method can't give. The hybrid started only from its structures, so a level beside a charge of +2 and −2 isn't settled here either.", "At each structure's end our DFT code searched for a lower electronic state, with the net spin free. The atoms were held in that search, so it can miss a state that is lower only once they have moved. For the states that count it found none more than 0.03 eV lower.", "With r²SCAN, VASP also relaxed the states that are stable or nearly so in a larger supercell, of 115 atoms whose images lie 12.2 Å apart, and corrected them likewise. That changed their energies by −0.16 eV at +2, −0.01 eV at 0 and +0.02 eV at −2. DD-RSH-CAM wasn't run in that cell, and its energies at those charges are given the same changes. Any other charge takes the change of the nearest one that was repeated.", "As the Fermi level rises through the gap, the defect's charge seems to go from +2 to 0, then −2. (+2/0) isn't settled: at a charge of +1, its electron might trap itself in so polar a crystal, and no distortion that would trap it was calculated. Whatever that state's energy, the charges +2 and 0 cross 0.23 eV above the valence-band top and 3.63 eV below the conduction-band bottom. The charge of 0 may not be stable at all, since the state at a charge of +1 may lie lower. (0/−2) isn't settled: at a charge of −1, its hole might trap itself in so polar a crystal, and no distortion that would trap it was calculated. Whatever that state's energy, the charges 0 and −2 cross 3.31 eV above the valence-band top and 0.55 eV below the conduction-band bottom. The charge of 0 may not be stable at all, since the state at a charge of −1 may lie lower.", "Counting from the valence-band top, the study from r²SCAN's energies, in HSE06's gap of 3.1 eV, has (+2/0) unsettled at 0.03 eV; (0/−2) unsettled at 3.01 eV. Not all of that study's levels are settled.", "At a charge of 0, it has 5 O at 1.73 to 1.91 Å, where Ti had 5 O at 1.69 to 1.98 Å. At a charge of +2, it has 5 O at 1.76 to 1.95 Å, where Ti had 5 O at 1.69 to 1.98 Å. At a charge of −2, it has 1 O at 1.82 Å, where Ti had 5 O at 1.69 to 1.98 Å (of which 4 O are now 2.24 to 2.30 Å away).", "The defect's own relaxation in DD-RSH-CAM gained 0.10 eV at +2, 0.01 eV at 0 and 0.15 eV at −2.", "This Ge has no valence electron left to give once the defect's charge is 0, so at +2 the further holes are on the host's atoms."]}, "run_times": ["HSE06 single point, with a search for lower states, in our DFT code (60 atoms): 396 s on 8 vCPUs (AMD EPYC).", "HSE06 relaxation, with a search for lower states, in our DFT code, 4 runs (60 atoms): 192 to 1,056 s each on 8 vCPUs (AMD EPYC, Intel Xeon).", "HSE06 band edges of the host in our DFT code (5 atoms): 8 s on 16 vCPUs (AMD EPYC).", "HSE06 relaxation of the host's own cell in our DFT code (5 atoms): 46 s on 8 vCPUs (Intel Xeon).", "HSE06 band edges of the host in our DFT code (5 atoms): 23 s on 8 vCPUs (Intel Xeon).", "DD-RSH-CAM single point, with a search for lower states, in our DFT code (60 atoms): 433 s on 8 vCPUs (AMD EPYC).", "DD-RSH-CAM relaxation, with a search for lower states, in our DFT code, 4 runs (60 atoms): 430 to 625 s each on 8 vCPUs (AMD EPYC).", "DD-RSH-CAM band edges of the host in our DFT code (5 atoms): 13 s on 16 vCPUs (AMD EPYC).", "DD-RSH-CAM relaxation of the host's own cell in our DFT code (5 atoms): 74 s on 8 vCPUs (Intel Xeon).", "DD-RSH-CAM band edges of the host in our DFT code (5 atoms): 29 s on 8 vCPUs (AMD EPYC).", "HSE06 single point of a reference in our DFT code, 2 runs (2 atoms): 20 to 37 s each on 8 vCPUs (AMD EPYC).", "r²SCAN single point, with a search for lower states, in our DFT code, 4 runs (60 atoms): 48 to 111 s each on 8 vCPUs (AMD EPYC, Intel Xeon).", "r²SCAN single point of a reference in our DFT code, 2 runs (2 atoms): 4 to 6 s each on 8 vCPUs (AMD EPYC)."]}